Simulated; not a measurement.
{"formula": "Er2Be2GeO7", "space_group": "P-42_1m", "property": "Raman spectrum", "method": {"name": "harmonic modes at Γ, from force constants, Born charges and Raman tensors by perturbation theory in r²SCAN, with Placzek's formula for a powder's areas at 532 nm and 300 K, off resonance", "program": "Our DFT code, with our own scripts for the modes, their symmetries and their areas", "known_error": "In our tests on 40 insulators, half of 110 measured Raman lines were met within 1.4%, and nine in ten within 7%; the line of largest area was the one that is measured strongest in 8 of 10 crystals (whose spectra we took from memory), and no efficiency was set against a measured one."}, "notes": ["Strongest means of largest area. Widths aren't calculated, and a narrow line may stand taller.", "Only a few kinds of bond are examined in naming a mode's motion, so it may also stretch others.", "Our tests of these vibrations against measurement had no crystal with a partly filled 4f shell in the core.", "The remaining notes are on the crystal's structure and ground state.", "Er is calculated as trivalent, with its 4f electrons held in the core, so their moment and levels are left out. Its PAW file is pslibrary's, regenerated with an added f projector that was set by agreement with VASP.", "The gap in r²SCAN is usually too narrow, but the 4f levels that are left out, above all Pr's and Tb's, can really lie inside a wide gap, and make the real one narrower still."], "values": {"lines_allowed_by_symmetry": 45, "strongest_line_cm-1": 866, "strongest_line_percent_of_area": 31, "strongest_line_efficiency_1e-9_per_cm_per_sr": 53, "total_efficiency_1e-9_per_cm_per_sr": 170, "lines": [{"frequency_cm-1": 85, "symmetry": "E", "area_percent_of_strongest": "<1", "kinetic_energy_and_motion": "Er 83%"}, {"frequency_cm-1": 87, "symmetry": "B1", "area_percent_of_strongest": 1, "kinetic_energy_and_motion": "Er 94%"}, {"frequency_cm-1": 104, "symmetry": "A1", "area_percent_of_strongest": 2, "kinetic_energy_and_motion": "Er 99%"}, {"frequency_cm-1": 122, "symmetry": "E", "area_percent_of_strongest": "<1", "kinetic_energy_and_motion": "Er 75%"}, {"frequency_cm-1": 153, "symmetry": "A1", "area_percent_of_strongest": "<1", "kinetic_energy_and_motion": "Er 92%"}, {"frequency_cm-1": 166, "symmetry": "E", "area_percent_of_strongest": 2, "kinetic_energy_and_motion": "Er 43%, O 29%, Ge 24%"}, {"frequency_cm-1": 181, "symmetry": "B1", "area_percent_of_strongest": 4, "kinetic_energy_and_motion": "Ge 65%, O 29%"}, {"frequency_cm-1": 185, "symmetry": "B2", "area_percent_of_strongest": "<1", "kinetic_energy_and_motion": "Er 79%"}, {"frequency_cm-1": 200, "symmetry": "E", "area_percent_of_strongest": "<1", "kinetic_energy_and_motion": "Ge 48%, O 27%, Er 22%"}, {"frequency_cm-1": 211, "symmetry": "B2", "area_percent_of_strongest": 3, "kinetic_energy_and_motion": "Er 45%, Ge 34%, O 21%"}, {"frequency_cm-1": 250, "symmetry": "E", "area_percent_of_strongest": "<1", "kinetic_energy_and_motion": "O 76%"}, {"frequency_cm-1": 268, "symmetry": "E", "area_percent_of_strongest": 19, "kinetic_energy_and_motion": "O 93%"}, {"frequency_cm-1": 273, "symmetry": "B1", "area_percent_of_strongest": 7, "kinetic_energy_and_motion": "O 94%"}, {"frequency_cm-1": 287, "symmetry": "A1", "area_percent_of_strongest": 4, "kinetic_energy_and_motion": "O 88%"}, {"frequency_cm-1": 304, "symmetry": "E", "area_percent_of_strongest": 1, "kinetic_energy_and_motion": "O 78%"}, {"frequency_cm-1": 315, "symmetry": "B2", "area_percent_of_strongest": "<1", "kinetic_energy_and_motion": "O 57%, Ge 24%"}, {"frequency_cm-1": 319, "symmetry": "A1", "area_percent_of_strongest": 7, "kinetic_energy_and_motion": "O 88%"}, {"frequency_cm-1": 331, "symmetry": "E", "area_percent_of_strongest": 2, "kinetic_energy_and_motion": "O 74%, Ge 22%"}, {"frequency_cm-1": 342, "symmetry": "B1", "area_percent_of_strongest": 26, "kinetic_energy_and_motion": "O 91%"}, {"frequency_cm-1": 356, "symmetry": "A1", "area_percent_of_strongest": 5, "kinetic_energy_and_motion": "O 94%"}, {"frequency_cm-1": 357, "symmetry": "E", "area_percent_of_strongest": 7, "kinetic_energy_and_motion": "O 89%"}, {"frequency_cm-1": 384, "symmetry": "B2", "area_percent_of_strongest": 7, "kinetic_energy_and_motion": "O 94%"}, {"frequency_cm-1": 393, "symmetry": "E", "area_percent_of_strongest": 10, "kinetic_energy_and_motion": "O 85%"}, {"frequency_cm-1": 446, "symmetry": "B2", "area_percent_of_strongest": 6, "kinetic_energy_and_motion": "O 86%"}, {"frequency_cm-1": 476, "symmetry": "B1", "area_percent_of_strongest": 4, "kinetic_energy_and_motion": "O 91%"}, {"frequency_cm-1": 489, "symmetry": "A1", "area_percent_of_strongest": 27, "kinetic_energy_and_motion": "O 98%"}, {"frequency_cm-1": 489, "symmetry": "E", "area_percent_of_strongest": 3, "kinetic_energy_and_motion": "O 83%"}, {"frequency_cm-1": 496, "symmetry": "B2", "area_percent_of_strongest": 2, "kinetic_energy_and_motion": "O 92%"}, {"frequency_cm-1": 536, "symmetry": "E", "area_percent_of_strongest": 10, "kinetic_energy_and_motion": "O 84%"}, {"frequency_cm-1": 594, "symmetry": "E", "area_percent_of_strongest": "<1", "kinetic_energy_and_motion": "O 59%, Be 41%"}, {"frequency_cm-1": 631, "symmetry": "B1", "area_percent_of_strongest": "<1", "kinetic_energy_and_motion": "Be 86%; stretches Be–O"}, {"frequency_cm-1": 635, "symmetry": "B2", "area_percent_of_strongest": "<1", "kinetic_energy_and_motion": "O 98%"}, {"frequency_cm-1": 643, "symmetry": "A1", "area_percent_of_strongest": "<1", "kinetic_energy_and_motion": "O 96%"}, {"frequency_cm-1": 681, "symmetry": "E", "area_percent_of_strongest": "<1", "kinetic_energy_and_motion": "Be 71%, O 26%; stretches Be–O"}, {"frequency_cm-1": 759, "symmetry": "A1", "area_percent_of_strongest": 13, "kinetic_energy_and_motion": "Be 72%, O 28%; stretches Be–O"}, {"frequency_cm-1": 780, "symmetry": "E", "area_percent_of_strongest": 11, "kinetic_energy_and_motion": "O 74%, Be 16%"}, {"frequency_cm-1": 781, "symmetry": "E", "area_percent_of_strongest": 8, "kinetic_energy_and_motion": "O 59%, Be 35%; stretches Be–O"}, {"frequency_cm-1": 795, "symmetry": "B1", "area_percent_of_strongest": "<1", "kinetic_energy_and_motion": "O 85%"}, {"frequency_cm-1": 798, "symmetry": "B2", "area_percent_of_strongest": 3, "kinetic_energy_and_motion": "Be 79%, O 19%; stretches Be–O"}, {"frequency_cm-1": 843, "symmetry": "E", "area_percent_of_strongest": 1, "kinetic_energy_and_motion": "O 68%, Be 23%"}, {"frequency_cm-1": 846, "symmetry": "B2", "area_percent_of_strongest": "<1", "kinetic_energy_and_motion": "O 85%"}, {"frequency_cm-1": 866, "symmetry": "A1", "area_percent_of_strongest": 100, "kinetic_energy_and_motion": "O 78%, Be 21%; stretches Be–O"}, {"frequency_cm-1": 911, "symmetry": "A1", "area_percent_of_strongest": 18, "kinetic_energy_and_motion": "Be 78%, O 22%; stretches Be–O"}, {"frequency_cm-1": 921, "symmetry": "B2", "area_percent_of_strongest": "<1", "kinetic_energy_and_motion": "Be 84%; stretches Be–O"}, {"frequency_cm-1": 993, "symmetry": "E", "area_percent_of_strongest": "<1", "kinetic_energy_and_motion": "O 52%, Be 47%; stretches Be–O"}], "optical_modes_by_where_symmetry_allows_them": {"Raman": "10A1 + 7B1", "Raman and infrared": "10B2 + 18E", "neither Raman nor infrared": "6A2"}, "mean_electronic_permittivity": 3.52}, "structure": {"cell": {"a": 7.332, "c": 4.75}, "sites": [["Er", "4e", 0.1578, 0.6578, 0.4939], ["Be", "4e", 0.3643, 0.8643, 0.0498], ["Ge", "2a", 0, 0, 0], ["O", "2c", 0, 0.5, 0.8104], ["O", "4e", 0.3577, 0.8577, 0.7177], ["O", "8f", 0.0822, 0.1706, 0.78]], "relaxed_in": "r²SCAN", "starting_structure": "a measured one from the Crystallography Open Database"}, "ground_state": {"method": "r²SCAN", "program": "our DFT code", "energy_above_hull_meV_per_atom": 0, "magnetic_order_without_4f_moments": "none"}, "notes_on_the_results": {"notes": ["In the vibration at 866 cm⁻¹, with the largest move of an atom taken as 0.1 Å, the first-order changes of length include −0.11 to +0.14 Å for Be–O (1.56 to 1.68 Å long, and changing most at 1.58), +0.09 Å for Ge–O (1.74 Å long) and −0.05 to 0.00 Å for Er–O (2.22 to 2.55 Å long, and changing most at 2.31).", "For the three strongest lines, the sites with at least 15% of the kinetic energy are: O3 (70%) and Be (21%) in the A1 line at 866 cm⁻¹; O3 (55%) and O1 (30%) in the A1 line at 489 cm⁻¹; O3 (74%) and O2 (17%) in the B1 line at 342 cm⁻¹. An element's sites are numbered in the structure's order.", "Polar modes are given at their transverse frequencies, with only the Raman area that is scattered within about 15 cm⁻¹ of those. Their longitudinal and oblique waves scatter at other frequencies, up to 1030 cm⁻¹, and are left out of the lines, the total and the shares.", "A separate calculation of its harmonic spectrum, by frozen waves, found no imaginary mode at its own wavevectors."]}, "run_times": {"this_property": ["Our DFT code, r²SCAN DFPT Γ-point phonons, permittivity and Born charges with their ground state (24 atoms, 48 k-points): 7.0 min on 16 vCPUs (Intel Xeon).", "Our DFT code, r²SCAN DFPT Raman tensors and χ⁽²⁾ with their ground state (24 atoms, 36 k-points, 96-point k-mesh for the field's response in a reduced basis): 14 min on 16 vCPUs (Intel Xeon).", "Together these used 5.7 vCPU-hours."]}}